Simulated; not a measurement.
{"formula": "Cs2HfCl2F4", "space_group": "C2/m", "property": "band gap", "method": {"name": "HSE06, without phonons or spin–orbit coupling, but for the values that name the coupling", "program": "dft"}, "notes": ["The change that spin–orbit coupling makes to the gap is from HSE06 made self-consistent with it.", "Coordinates of k are in the reciprocal axes of the conventional cell."], "values": {"band_gap_eV": 7.32, "gap_type": "indirect", "valence_top_at": "zone-boundary point k = (0, 0, 0.5)", "conduction_bottom_at": "Γ", "least_direct_gap_eV": 7.37, "least_direct_gap_at": "Γ", "band_gap_with_spin_orbit_eV": 7.24, "least_direct_gap_with_spin_orbit_eV": 7.27}, "structure": {"cell": {"a": 12.27, "b": 6.645, "c": 5.251, "beta": 93.71}, "sites": [["Cs", "4i", 0.3595, 0, 0.3231], ["Hf", "2a", 0, 0, 0], ["Cl", "4i", 0.1781, 0, 0.7973], ["F", "8j", 0.0567, 0.218, 0.2321]], "relaxed_in": "r²SCAN+rVV10", "starting_structure": "a calculated one from the Alexandria database"}, "ground_state": {"method": "r²SCAN+rVV10", "program": "dft", "energy_above_hull_meV_per_atom": 57, "band_gap_eV": 6.28, "band_gap_with_spin_orbit_eV": 6.18, "magnetic_order": "none"}, "notes_on_the_results": {"on_the_method": {"known_error": "In our tests on 19 halides to which it gave over 6 eV, HSE06 was 2 eV narrower than the measured gap on average."}}, "run_times": {"this_property": ["HSE06 single point with band energies, 2 runs (9 atoms, 30 k-points): 12 s (bands at 4 k-points) and 12 s (bands at 1 k-point) on 16 vCPUs (Intel Xeon).", "HSE06+SOC single point with band energies (9 atoms, 30 k-points, bands at 1 k-point): 57 s on 16 vCPUs (Intel Xeon).", "Together these used 22 vCPU-minutes."]}}